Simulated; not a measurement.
{"formula": "Li2RuH6", "space_group": "Immm", "property": "refractive index and optical absorption", "method": {"name": "r²SCAN by independent particles, moved to HSE06's gap, without excitons, local fields, phonons or spin–orbit coupling", "program": "dft", "known_error": "In our tests on 54 crystals with direct gaps over 1.2 eV, it missed the refractive index measured below the gap by 3% on average, while Abbe numbers were about a quarter too high, and absorption near the edge was often only half the measured."}, "notes": ["The onsets share the error of HSE06's gap. In our tests on 13 compounds of Ru, Rh or Os without moments, to which it gave under 2.3 eV, HSE06's gap was always wider than the measured one, by 0.35 eV on average.", "Coordinates of k are in the reciprocal axes of the conventional cell.", "The remaining notes are on the crystal's structure and ground state.", "The gap in r²SCAN is typically 20 to 30% too narrow, by our tests."], "values": {"refractive_index_at_long_wavelengths": 2.42, "electronic_permittivity": 5.84, "refractive_index_at_589_nm": 2.6, "refractive_index_at_589_nm_by_polarisation": {"along a": 3.08, "along b": 2.32, "along c": 2.33}, "birefringence_at_long_wavelengths": 0.514, "birefringence_at_589_nm": 0.762, "abbe_number": null, "onset_of_direct_absorption_at_1_per_μm_eV": 2.93, "onset_above_band_gap_eV": 0.77, "onset_of_direct_absorption_at_10_per_μm_eV": 3.01, "direct_absorption_at_589_nm_per_μm": 0, "efficiency_of_an_ideal_solar_cell_0.5_μm_thick_by_direct_absorption_percent": 4.0}, "structure": {"cell": {"a": 3.023, "b": 4.696, "c": 8.894}, "sites": [["Li", "4i", 0, 0, 0.327], ["Ru", "2a", 0, 0, 0], ["H", "4h", 0, 0.3065, 0.5], ["H", "8l", 0, 0.2348, 0.1428]], "relaxed_in": "r²SCAN", "starting_structure": "a calculated one from the Alexandria database"}, "ground_state": {"method": "r²SCAN", "program": "dft", "energy_above_hull_meV_per_atom": 62, "magnetic_order": "none"}, "notes_on_the_results": {"notes": ["Every transition is moved up by 1.06 eV, which makes the least direct gap 2.34 eV, as in HSE06. The band gap in HSE06 is 2.16 eV, and without phonons nothing is absorbed between the two.", "The transition across r²SCAN's least direct gap, at a point near k = (0, 0.63, 0), is forbidden or nearly so: its Kane energy 2|p|²/m is under 0.01 eV. The first transition at that point whose mean Kane energy is 1 eV or more lies 0.60 eV higher.", "Direct absorption that is under 1 per μm, but can still matter in a thick piece, begins at the least direct gap of 2.34 eV.", "Some polarisation reaches 1 per μm at 2.92 eV, and at 3.75 eV all of them do, a spread of 0.83 eV. By axis, it is first reached at 2.92 eV along a, 3.62 eV along b and 3.75 eV along c.", "Up to 9 eV, the mean ε₂, smoothed by 0.1 eV, has peaks of 5.5 at 3.7 eV, 6.9 at 6.2 eV and 8.6 at 7.7 eV.", "The mean index rises by 0.2038 from 656 to 486 nm, for an Abbe number of 7.9, which doesn't count, since the crystal absorbs at or near those wavelengths.", "Sunlight (AM1.5G) offers 11.3 mA/cm² above the band gap of 2.16 eV, of which a film 500 nm thick on a mirror, with no reflection at its front, absorbs 2.4 by direct transitions. With only the radiative loss of a perfect absorber with that gap, a film's efficiency would be 4.0%."]}, "run_times": {"this_property": ["HSE06 single point with band energies (9 atoms, 243 k-points, bands at 6 k-points): 14 s on 16 vCPUs (Intel Xeon).", "r²SCAN single point with independent-particle optics (9 atoms, 240 k-points, 60-point k-mesh for the optics, 38 bands, k·p interpolation between the k-points): 31 s on 4 vCPUs (Intel Xeon).", "r²SCAN single point with independent-particle optics (9 atoms, 240 k-points, 1 k-point for the optics, 17 empty bands): 11 s on 4 vCPUs (Intel Xeon).", "Together these used 6.5 vCPU-minutes."]}}